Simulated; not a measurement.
{"material": "amorphous Si₉₅Al₅ oxynitride with 52% N", "nominal_atomic_percent": {"Al": 1.95, "N": 31.75, "O": 29.3, "Si": 37.0}, "how_its_cells_were_made": "The learned potential PET-MAD-S 1.6 cooled 6 melts of about 100 atoms (starting temperature 3600 to 4400 K) at 80 to 96 K/ps, with its pressure corrected to DFT's, to 45% of their starting temperature, and then to 300 K in a few ps. VASP, in r²SCAN+rVV10 without spin, then relaxed each glass's atoms and volume at 0 K. Springs kept the hot anions from pairing. So fast a quench leaves more disorder than a real glass has, and the composition may really crystallise or unmix.", "cell": "Number 4 of 6. One cell's values scatter about the glass's.", "atoms_in_the_cell": {"Al": 2, "N": 32, "O": 29, "Si": 37}, "structure": {"method": "A learned potential's quench, last relaxed in r²SCAN+rVV10 by our DFT code.", "cubic_cell_side_angstrom": 10.623, "positions_angstrom": {"Al": [[6.17, 9.99, 6.8], [4.85, 6.06, 9.84]], "N": [[0.34, 5.67, 4.65], [6.15, 4.69, 9.19], [1.21, 7.08, 2.3], [7.24, 8.2, 2.0], [7.96, 9.6, 7.45], [4.78, 5.52, 6.71], [5.07, 10.53, 8.18], [4.89, 4.27, 2.42], [6.31, 6.31, 0.52], [0.86, 4.8, 9.46], [9.04, 0.61, 9.4], [3.42, 3.51, 4.99], [1.38, 0.83, 4.94], [6.18, 3.22, 4.75], [3.61, 4.94, 9.0], [0.99, 10.56, 10.39], [0.03, 4.48, 1.7], [6.96, 5.85, 3.51], [5.41, 10.11, 2.84], [10.08, 5.12, 7.19], [8.8, 3.81, 3.71], [0.35, 9.79, 3.08], [0.72, 3.01, 5.59], [7.64, 4.3, 1.18], [8.97, 7.28, 5.85], [9.52, 7.42, 3.31], [5.62, 0.6, 5.49], [5.07, 2.71, 7.44], [5.42, 9.17, 0.2], [1.07, 8.39, 5.27], [4.92, 7.57, 8.79], [6.12, 8.17, 6.33]], "O": [[2.83, 6.34, 5.18], [0.36, 2.51, 10.36], [8.16, 0.0, 2.55], [3.23, 9.92, 4.24], [10.1, 8.65, 0.84], [3.62, 8.26, 6.59], [9.95, 1.26, 1.53], [2.06, 4.61, 6.86], [3.12, 9.56, 9.51], [3.5, 0.38, 1.02], [8.87, 5.31, 9.73], [9.48, 1.2, 4.25], [7.52, 1.82, 7.01], [3.48, 6.11, 0.9], [2.35, 4.87, 2.97], [2.53, 3.66, 0.78], [2.95, 1.43, 6.81], [9.22, 3.08, 8.55], [7.71, 4.8, 6.02], [3.18, 1.55, 9.33], [4.19, 1.69, 3.48], [1.76, 6.86, 7.66], [1.68, 7.77, 10.43], [10.18, 8.78, 8.91], [7.8, 6.72, 7.85], [7.44, 8.77, 4.29], [7.83, 8.59, 9.98], [3.36, 8.56, 1.82], [9.97, 1.12, 6.88]], "Si": [[1.57, 9.87, 4.38], [4.97, 4.32, 8.06], [0.51, 4.6, 5.97], [10.53, 1.53, 5.42], [7.45, 4.38, 4.48], [3.36, 4.66, 1.75], [2.66, 0.31, 10.23], [0.86, 5.51, 2.97], [2.29, 2.2, 5.55], [10.32, 7.31, 4.85], [8.86, 1.61, 7.95], [4.71, 3.18, 3.87], [4.11, 1.34, 7.97], [9.7, 0.38, 2.87], [2.45, 7.41, 1.2], [8.65, 5.88, 6.75], [9.04, 4.06, 2.14], [4.69, 9.21, 9.23], [6.73, 8.1, 0.43], [2.26, 7.52, 6.21], [7.35, 5.06, 10.24], [0.51, 8.9, 10.2], [4.6, 0.24, 4.15], [6.14, 2.14, 6.15], [6.37, 5.23, 2.01], [7.8, 7.39, 3.41], [7.73, 8.05, 6.82], [2.11, 5.41, 8.42], [10.58, 8.28, 2.33], [9.93, 4.52, 8.78], [4.91, 7.31, 7.08], [3.44, 5.0, 5.82], [0.99, 3.88, 0.31], [7.0, 9.59, 2.94], [8.7, 9.54, 8.96], [4.44, 9.74, 1.48], [10.31, 1.05, 10.56]]}}, "density": {"method": "The volume that VASP's r²SCAN+rVV10 gave after the learned potential's quench.", "known_error": "It was 4% from the measured density (root mean square) in 45 oxide glasses and dense films.", "g_per_cm3": 2.78}, "thermal_conductivity": {"method": "Calculated by the harmonic theory of Allen and Feldman, in r²SCAN+rVV10 without spin, by our plane-wave PAW DFT code. That relaxed the cell's atoms again at its volume, to 0.003 eV/Å, and found its force constants by perturbation theory, at 500 eV and Γ. They were interpolated to 4×4×4 wavevectors, with the long-ranged forces of the Born charges. A mode's diffusivity sums its couplings to the others by the heat flux, and we gave that sum's delta function a Gaussian's standard deviation of 1.7 meV, which is four spacings of the lower half of the modes. The modes have Bose–Einstein statistics, and the structure is frozen at every temperature. Anharmonicity, the long free paths of sound waves, any electrons' heat and a film's interfaces are left out.", "known_error": "It usually reads low, and it failed its check on films. For about 55 bulk oxide glasses at room temperature, it gave a median 0.8 of the measured value, and 0.65 to 1.1 for eight in ten. About a quarter of those were measured as diffusivities, which we multiplied by our own heat capacities. For 19 oxide and nitride films the median was 0.8 too, but that range was 0.5 to 1.6, and it predicted the changes between one laboratory's films no better than assuming none. In–Zn and In–Ga–Zn oxides read 0.45 to 0.75, and no oxide of Hf or Zr could be checked. Other temperatures are nearly unchecked, and the cold values can be much lower still, as Si₃N₄'s was at 100 K.", "cautions": ["Some of these results are doubtful; see the notes after them."], "at_300_k_w_per_m_k": 1.17, "along_x_y_and_z_at_300_k_w_per_m_k": [1.31, 1.07, 1.11], "by_temperature_w_per_m_k": {"100 K": 0.451, "150 K": 0.707, "200 K": 0.904, "250 K": 1.05, "300 K": 1.17, "400 K": 1.32, "500 K": 1.42, "600 K": 1.48}, "notes_on_the_results": {"cautions": ["In this cell, halving or doubling the Gaussian changes the value at 100 K by 13%."]}}, "dielectric_response": {"method": "Perturbation theory in r²SCAN+rVV10 by our DFT code, on a shifted 2×2×2 mesh, with the ions' part from the harmonic modes at Γ. One soft mode can dominate that part in a cell.", "known_error": "These weren't themselves checked against measurements. In 356 oxide cells both constants were a median 2% above those of a method in VASP, whose static constant erred by about 25% against measured oxides. That one was 1.6 to 1.8 times too high for five of nine films with much La or Zr, and only 0.4 to 0.6 of the four highest measured constants, those of Nb₂O₅, SrTa₂O₆, LaLuO₃ and a bismuth borate.", "electronic_dielectric_constant": 3.19, "static_dielectric_constant": 6.23, "mean_born_charges_e": {"Al": 2.63, "N": -2.24, "O": -1.85, "Si": 3.25}}, "run_times": ["r²SCAN+rVV10 relaxation, perturbation theory with a field and Allen–Feldman sums in our DFT code (100 atoms): 300 s on 16 vCPUs (AMD EPYC)."]}